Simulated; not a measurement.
{"formula": "Y2ZnTiO6", "space_group": "R3", "property": "orbital make-up of the electronic states", "method": {"name": "r²SCAN, with Löwdin's projections of the states", "program": "our DFT code", "known_error": "In our tests on 61 crystals, our DFT code and VASP agreed within 0.05 eV on a centre and 1 point on a share nine times in ten, but another choice of orbitals often changes a share by 10 to 60% of itself, and typically moves a centre by 0.1 eV, or by 0.3 for an early metal's d and 0.7 for a metal's p."}, "notes": ["Our DFT code projects the states on free atoms' orbitals, made orthogonal by Löwdin's method, and our own script averages over energy, so counts and shares are approximate.", "A shell's centre is the mean energy of the middle 80% of its filled states, over all its element's atoms, and its marks are the means around their 10% and 90% points. Its count includes its share of the bonds, so a formally empty shell has one too.", "What a shell has below the lowest energy that is counted, as in the 2s bands of N, O and F, is left out, so its count can be short.", "In our tests against measurement (in arXiv:1505.05245 and arXiv:2007.11150), r²SCAN put the d states of Zn and Cd 1.6 to 3.2 eV too high.", "Energies are from the valence-band top, and states are counted down to −12 eV, or −17 for Zn 3d. A shell may have gaps between its marks, so its centre is a mean and needn't be a level. Weight in a distant band can pull a mark far out, and the centre too.", "The shares of the highest filled and the lowest empty state are means over any states that are degenerate with them. Those within 0.3 eV can differ, since a flatter band nearby can outweigh that state.", "The rest of the states lies in shells that aren't named, such as most elements' outer s, or in no orbital, as between the atoms. Most metals' empty p shells aren't projected on, so their neighbours' counts and shares take in part of that weight.", "The d shell of Y is wide enough to take in part of the neighbours' states, so its weight in the filled states can be too high.", "The remaining notes are on the crystal's structure and ground state.", "In a wide-gap oxide of Ti, V, Nb, Ta, Mo or W, the gap in r²SCAN is typically 0 to 15% below the measured edge of absorption, by our tests."], "values": {"filled_shells": {"Y 4d": {"electrons_per_atom": 1.2, "centre_eV": -2.68, "lower_mark_eV": -4.5, "upper_mark_eV": -1.0}, "Zn 3d": {"electrons_per_atom": 10.0, "centre_eV": -4.17, "lower_mark_eV": -4.8, "upper_mark_eV": -1.8}, "Ti 3d": {"electrons_per_atom": 2.0, "centre_eV": -2.9, "lower_mark_eV": -4.4, "upper_mark_eV": -1.2}, "O 2p": {"electrons_per_atom": 5.0, "centre_eV": -2.01, "lower_mark_eV": -4.2, "upper_mark_eV": -0.4}}, "shares_within_0.3_eV_of_the_valence_band_top_percent": {"O 2p": 84, "Zn 3d": 10, "Y 4d": 2, "Ti 3d": 1, "the rest": 3}, "shares_within_0.3_eV_of_the_conduction_band_bottom_percent": {"Ti 3d": 76, "O 2p": 13, "Y 4d": 6, "the rest": 4}, "shares_of_the_highest_filled_state_percent": {"O 2p": 83, "Zn 3d": 12, "Ti 3d": 2, "Y 4d": 1, "the rest": 3}, "shares_of_the_lowest_empty_state_percent": {"Ti 3d": 76, "O 2p": 10, "Y 4d": 7, "the rest": 8}}, "structure": {"cell": {"a": 5.457, "c": 13.905}, "sites": [["Y", "3a", 0, 0, 0], ["Y", "3a", 0, 0, 0.5003], ["Zn", "3a", 0, 0, 0.2301], ["Ti", "3a", 0, 0, 0.7218], ["O", "9b", 0.0012, 0.3974, 0.4528], ["O", "9b", 0.0718, 0.7078, 0.2906]], "relaxed_in": "r²SCAN", "starting_structure": "a calculated one from the Alexandria database"}, "ground_state": {"method": "r²SCAN", "program": "our DFT code", "energy_above_hull_meV_per_atom": 67, "magnetic_order": "none"}, "run_times": {"this_property": ["Our DFT code, r²SCAN single point with density of states (10 atoms, 6×6×6 k-mesh, 13×13×13 k-mesh for the density of states): 20 s on 16 vCPUs (AMD EPYC)."]}}